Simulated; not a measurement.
{"what": "the O 1s, Al 2p and Ti 2p XPS lines at a defect", "defect": "interstitial O", "place": "1.7 Å from the electrode's outer plane at interface 1", "stack": "amorphous Al₂O₃ between TiN(001) electrodes with 5.2 more O per nm²", "series": ["XPS lines: Interstitial O, in a stack of amorphous Al₂O₃ between TiN(001) electrodes with 5.2 more O per nm², by its depth", "XPS lines: Interstitial O at the interface, for amorphous Al₂O₃ between electrodes, by the electrode", "XPS lines: Interstitials at interface 1, in a stack of amorphous Al₂O₃ between TiN(001) electrodes with 5.2 more O per nm², by the element"], "model": "The clean cell has 312 atoms and an area of 116 Å², with sides of 10.8 and 10.8 Å. It repeats the electrode and the oxide with no vacuum, so it's a shorted capacitor with two interfaces, whose outer planes of metal are 18.9 Å apart. The electrode is 5 atomic planes of rock-salt TiN(001). It has r²SCAN's lattice. The oxide has 6 O atoms beyond its formula for each interface. So thin a glass lies partly in layers along the electrodes. The learned potential PET-MAD melted the oxide and cooled it over 19 ps to its bulk's density, with springs that kept the electrode whole and the layers from mixing. r²SCAN took the lowest of 3 such stacks, tried 14 local disturbances on it (none of the last round lowered it by over 0.06 eV), and relaxed its atoms and period. It is one model, and a real interface has many structures. A barrier comes from a straight line through the oxide's inner potentials, extended towards the metal, though in a glass they can bend. ", "method": "XPS binding energies by ΔSCF in VASP 6.6.1, with plane waves to 420 eV and PAW potentials, in the meta-GGA r²SCAN, the meta-GGA LAK and the GGA PBEsol, each self-consistent. A binding energy is the total energy with one core electron taken from one atom, less the ground state's, with the atoms held. The valence electrons relax about the hole. The hole is spherical and has no spin, and the other core electrons are frozen, so there are no multiplets, spin–orbit splittings, satellites or widths. The structures were relaxed beforehand in our DFT code's r²SCAN. The runs have the one k-point (¼, ¼, 0), 0.2 eV of Gaussian smearing and no spin. The electron goes to the Fermi level, so the cell stays neutral. The hole's periodic images are removed by this study's own model of a Gaussian charge between grounded plates, with the oxide's calculated optical permittivity. The metal's electrons screen the hole, partly on its own atom, whose gain is counted in the bands within about 1 eV of the Fermi level. Holes are made only in the metal and within about 5.5 Å of it, since in so small a cell a further one and its images can pull the oxide's conduction band down to the Fermi level. The defect has the lowest form that a search found near its site, from starts that were built by rule or proposed by learned potentials. It's named as it was built, and its bonds show what it became. Only a few of the added and near atoms have a hole. Most near ones were picked for a bond to an added atom or for the largest change of their potential in our DFT code, so they aren't typical. The Fermi level sets its charge. Its own images are removed by that model too, with the static permittivity and a charge that is fitted to the far atoms' levels. The PAW files are Al_GW, N, O and Ti_sv. Where mixing didn't settle, a run went on by direct minimisation, and any error from FEXCP is that first try's.", "known_errors": "Against measurements, this study's HSE06 values (r²SCAN's at metals) were off on average by 0.32 eV (28.4%) in 55 shifts of atoms at interfaces or defects (with the right sign in 50 of the 51 of 0.3 eV or more), 0.33 eV (12.1%) in 16 shifts between layers (with the right sign in 16 of the 16 of 0.3 eV or more) and 0.42 eV (42% of a typical shift of 1 eV) in 38 lines counted from another element's or from a metal's Fermi level. Our marks are 25% with nine right signs in ten for each of the first two groups, and 0.5 eV for the third. By those, the first misses. Without GeO₂'s values, whose miss led us to change Ge's PAW file, the first group was 0.29 eV (26.6%) off, and the first misses. 49 more measured values have no calculated one. A measured peak's assignment to a bonding is itself often inferred, and some were measured on another shell, as Ga's and Ge's 3d. Of the shifts in the first two groups, O's 12 were 0.50 eV (32.1%) off. As a test of the frozen core, HSE06's shifts between gas molecules were set against all-electron ΔSCF in PySCF: O 1s was, on average over 15 shifts, 0.02 eV (1%) off; Al 2p was, on average over 2 shifts, 0.15 eV (12%) off; Ti 2p was, in one shift, 0.29 eV (7%) too large. The oxide's binding energies include this model's interface dipole, and are probably too high: against 18 measurements, such stacks' barriers for electrons in our DFT code's HSE06 were 0.8 eV off on average (25%) with oxidised interfaces and 1.3 eV (42%) with stoichiometric ones, mostly too low. In r²SCAN, in two stacks on Ru, a 4 × 4 mesh of k-points lowered the metal's line by 0.12 to 0.13 eV, which can be most of a metal atom's shift, and six of the oxide's by up to 0.06 eV (6% of a shift of 1 eV). In four stacks, twice the area moved eight of the oxide's lines by −0.07 to +0.12 eV. It raised most those whose hole draws part of an electron into the oxide, as happens where the barrier is low. ", "notes": ["With the defect, Al277 lies 1.8 Å from its own site in the clean stack; Ti117 lies 2.7 Å from its own site in the clean stack; O302 lies 2.5 Å from its own site in the clean stack; the added O313 has taken the site of O302; 22 bonds beyond the defect's own atoms have formed or broken, so the changes include a rearrangement of the stack.", "A hole within 3.5 Å of the metal can take much of an electron from it. Its value is then that of this well-screened state, which lies up to about 1 eV under the poorly screened one, may hold only part of the line's intensity, and doesn't count in a mean line. That is so in r²SCAN, LAK and PBEsol for Ti117 with the defect."], "conventions": "A shift is positive where the binding energy is higher, and counts from a layer's mean line in the clean stack: O 1s and Al 2p from that of the amorphous Al₂O₃ and Ti 2p from that of the electrode. A mean line is that of the layer's regular inner atoms, with their mean initial state and the mean screening of up to three of them. In the oxide they are those 3 to 5.5 Å from the metal, which screens them more than it would a thick film, and so unevenly that this zero is uncertain by a few tenths of an eV. A shift's initial-state part is that of the core's Kohn–Sham level in the ground state, and its final-state part is the rest, which comes from how the hole is screened. Each binding energy is calculated as a difference from the same line in a gas, and put on an absolute scale by the measured O 1s at 539.9 eV in H₂O (as given in Huang, J. Chem. Theory Comput., 20, 7990, 2024), Al 2p at 79.33 eV in Al(C₅H₇O₂)₃ (as given in Schaaf, Lawrence Berkeley Laboratory preprint LBL-4176, 1975, on an old scale that is probably about 0.2 eV low) and Ti 2p₃/₂ at 465.4 eV in TiCl₄ (as given in Kahk, Faraday Discuss., 236, 364, 2022). A shift uses no measured value. Bader charges are our DFT code's, in r²SCAN, without the hole. Atoms keep their numbers in the clean stack. A depth counts from the plane that divides two layers, which an interface's own atoms can lie on either side of. Added atoms follow the last. A change is an atom's binding energy with the defect, less its own in the clean stack. Places in Å count from the defect's centre, with z across the layers.", "mean_lines_of_the_clean_stack": [{"line": "Ti 2p", "layer": "electrode", "inner_atoms": 13, "of_which_a_hole_counts_in_the_mean": 1, "shift_eV": "the zero", "Ti 2p₃/₂ binding energy from the Fermi level, eV": {"r²SCAN": 455.04, "LAK": 454.91, "PBEsol": 455.49}, "standard_deviation_of_their_initial_state_shifts_in_PBEsol_eV": 0.03}, {"line": "Al 2p", "layer": "amorphous Al₂O₃", "inner_atoms": 20, "of_which_a_hole_counts_in_the_mean": 3, "shift_eV": "the zero", "Al 2p binding energy from the Fermi level, eV": {"r²SCAN": 74.41, "LAK": 74.45, "PBEsol": 74.41}, "standard_deviation_of_their_initial_state_shifts_in_PBEsol_eV": 0.33, "part of the line that is screening by the other layers, in the continuum model, eV": -0.52}, {"line": "O 1s", "layer": "amorphous Al₂O₃", "inner_atoms": 29, "of_which_a_hole_counts_in_the_mean": 3, "shift_eV": "the zero", "O 1s binding energy from the Fermi level, eV": {"r²SCAN": 530.75, "LAK": 530.79, "PBEsol": 530.82}, "standard_deviation_of_their_initial_state_shifts_in_PBEsol_eV": 0.58, "part of the line that is screening by the other layers, in the continuum model, eV": -0.48}], "the_same_atoms_in_the_clean_stack": [{"atom": "Al277", "place": "2.9 Å into the amorphous Al₂O₃ from the electrode's outer plane at interface 1", "bonds_angstrom": {"O306": 1.745, "O207": 1.78, "O302": 1.789, "O229": 1.836}, "bader_charge": 2.58, "Al 2p shift, eV": {"r²SCAN": -0.17, "LAK": -0.19, "PBEsol": -0.15}, "parts_of_PBEsol's_shift_eV": {"initial_state": -0.03, "final_state": -0.12}, "Al 2p binding energy from the Fermi level, eV": {"r²SCAN": 74.24, "LAK": 74.26, "PBEsol": 74.26}, "its_gain_of_electrons_with_the_hole_in_r²SCAN": 0.0}, {"atom": "Ti117", "place": "in the electrode's outer plane at interface 1", "bonds_angstrom": {"O302": 1.913, "N106": 2.075, "N112": 2.109, "N113": 2.137, "N107": 2.171, "N83": 2.178}, "bader_charge": 2.04, "Ti 2p shift, eV": {"r²SCAN": 0.88, "LAK": 0.93, "PBEsol": 0.73}, "parts_of_PBEsol's_shift_eV": {"initial_state": 0.6, "final_state": 0.13}, "Ti 2p₃/₂ binding energy from the Fermi level, eV": {"r²SCAN": 455.92, "LAK": 455.85, "PBEsol": 456.21}}, {"atom": "O302", "place": "1.9 Å into the amorphous Al₂O₃ from the electrode's outer plane at interface 1", "bonds_angstrom": {"Al277": 1.789, "Ti117": 1.913, "Al175": 1.935}, "bond_angles_degrees": [107, 116, 126], "bader_charge": -1.51, "O 1s shift, eV": {"r²SCAN": -0.28, "LAK": -0.29, "PBEsol": -0.29}, "parts_of_PBEsol's_shift_eV": {"initial_state": 0.64, "final_state": -0.93}, "O 1s binding energy from the Fermi level, eV": {"r²SCAN": 530.47, "LAK": 530.5, "PBEsol": 530.53}, "its_gain_of_electrons_with_the_hole_in_r²SCAN": 0.0}], "with_the_defect": [{"place": "1.7 Å into the amorphous Al₂O₃ from the electrode's outer plane at interface 1", "new_bonds_angstrom": {"Ti117–O207": 1.93, "Ti117–O229": 1.99, "Ti117–O233": 2.02, "Ti117–O242": 2.18, "Ti117–O313": 1.75, "Al135–O302": 1.9, "O164–Al175": 1.95, "Al175–O192": 1.94, "O202–Al277": 1.79, "Al257–O310": 2.11, "Al277–O313": 1.7, "Al280–O297": 2.17}, "broken_bonds_angstrom": {"N83–Ti117": 4.58, "N106–Ti117": 3.56, "N107–Ti117": 4.68, "N113–Ti117": 3.7, "N113–Al175": 4.18, "Ti117–O302": 4.1, "Al175–O233": 3.96, "Al175–O255": 3.15, "O192–Al238": 2.69, "O207–Al277": 3.18, "O229–Al277": 3.39, "Al235–O278": 2.66}, "atoms_with_a_hole": [{"atom": "O313", "which": "added", "place": "1.7 Å into the amorphous Al₂O₃ from the electrode's outer plane at interface 1", "bonds_angstrom": {"Al277": 1.704, "Ti117": 1.745}, "bond_angles_degrees": [119], "bader_charge": -1.3, "O 1s shift, eV": {"r²SCAN": -1.07, "LAK": -1.07, "PBEsol": -1.07}, "parts_of_PBEsol's_shift_eV": {"initial_state": 0.04, "final_state": -1.11}, "O 1s binding energy from the Fermi level, eV": {"r²SCAN": 529.68, "LAK": 529.71, "PBEsol": 529.76}, "its_gain_of_electrons_with_the_hole_in_r²SCAN": 0.0}, {"atom": "Al277", "which": "bonded to the added O", "place": "2.8 Å into the amorphous Al₂O₃ from the electrode's outer plane at interface 1", "bonds_angstrom": {"O313": 1.704, "O306": 1.721, "O302": 1.734, "O202": 1.792}, "bader_charge": 2.57, "Al 2p shift, eV": {"r²SCAN": -1.04, "LAK": -1.06, "PBEsol": -0.99}, "parts_of_PBEsol's_shift_eV": {"initial_state": -0.79, "final_state": -0.2}, "Al 2p binding energy from the Fermi level, eV": {"r²SCAN": 73.37, "LAK": 73.39, "PBEsol": 73.42}, "its_gain_of_electrons_with_the_hole_in_r²SCAN": 0.0, "change_eV": {"r²SCAN": -0.87, "LAK": -0.87, "PBEsol": -0.85}, "parts_of_PBEsol's_change_eV": {"initial_state": -0.76, "final_state": -0.09}}, {"atom": "Ti117", "which": "bonded to the added O", "place": "1.9 Å into the amorphous Al₂O₃ from the electrode's outer plane at interface 1", "bonds_angstrom": {"O313": 1.745, "O207": 1.931, "O229": 1.993, "O233": 2.019, "N112": 2.055, "O242": 2.179}, "bader_charge": 2.27, "Ti 2p shift, eV": {"r²SCAN": 1.35, "LAK": 1.39, "PBEsol": 1.15}, "parts_of_PBEsol's_shift_eV": {"initial_state": 0.54, "final_state": 0.61}, "Ti 2p₃/₂ binding energy from the Fermi level, eV": {"r²SCAN": 456.39, "LAK": 456.31, "PBEsol": 456.63}, "its_gain_of_electrons_with_the_hole_in_r²SCAN": 0.94, "change_eV": {"r²SCAN": 0.47, "LAK": 0.46, "PBEsol": 0.42}, "parts_of_PBEsol's_change_eV": {"initial_state": -0.05, "final_state": 0.47}}, {"atom": "O302", "which": "2.8 Å from the defect's centre", "place": "3.5 Å into the amorphous Al₂O₃ from the electrode's outer plane at interface 1", "bonds_angstrom": {"Al277": 1.734, "Al175": 1.822, "Al135": 1.898}, "bond_angles_degrees": [93, 123, 141], "bader_charge": -1.71, "O 1s shift, eV": {"r²SCAN": -0.24, "LAK": -0.25, "PBEsol": -0.23}, "parts_of_PBEsol's_shift_eV": {"initial_state": -0.21, "final_state": -0.02}, "O 1s binding energy from the Fermi level, eV": {"r²SCAN": 530.51, "LAK": 530.53, "PBEsol": 530.6}, "its_gain_of_electrons_with_the_hole_in_r²SCAN": 0.0, "change_eV": {"r²SCAN": 0.04, "LAK": 0.04, "PBEsol": 0.06}, "parts_of_PBEsol's_change_eV": {"initial_state": -0.85, "final_state": 0.91}}], "near_atoms_angstrom": {"O313": [0.0, 0.0, 0.0], "Al277": [0.56, 1.15, 1.13], "Ti117": [0.35, -1.69, 0.26], "N112": [0.33, -2.08, -1.76], "O302": [-0.81, 1.89, 1.88], "O233": [-1.58, -2.3, 0.17], "O207": [-0.06, -1.8, 2.14], "O229": [2.34, -1.58, 0.2], "N106": [2.09, 0.61, -1.82], "O306": [1.83, 0.64, 2.17], "O202": [1.09, 2.69, 0.38], "N113": [-2.37, -0.33, -1.84], "N107": [-0.64, 2.39, -1.8], "O272": [-2.82, 1.57, 0.3], "Ti118": [-2.48, 1.62, -1.49], "Ti109": [1.38, 2.66, -1.47], "Ti116": [2.45, -1.51, -1.7]}, "PBEsol's initial-state changes of the near atoms' lines, with no hole, eV": {"Al277 2p": -0.76, "Ti117 2p": -0.05, "N112 1s": -0.19, "O302 1s": -0.85, "O233 1s": 0.17, "O207 1s": 0.0, "O229 1s": -0.08, "N106 1s": -0.51, "O306 1s": 0.16, "O202 1s": 0.24, "N113 1s": -0.51, "N107 1s": -0.43, "O272 1s": -0.07, "Ti118 2p": 0.18, "Ti109 2p": 0.51, "Ti116 2p": -0.16}}], "agreement_of_the_functionals_on_the_changes": {"margin": 0.1, "all methods": {"on_each_atom's_sign": {"agree": 2, "disagree": 0, "too_close_to_tell": 1}, "on_each_pair's_order": {"agree": 3, "disagree": 0}}, "LAK against r²SCAN": {"on_each_atom's_sign": {"agree": 2, "disagree": 0, "too_close_to_tell": 1}, "on_each_pair's_order": {"agree": 3, "disagree": 0}, "mean_difference": -0.00333, "mean_absolute_difference_as_percent_of_the_mean_size": 0.7, "mean_absolute_difference_in_changes_between_atoms_as_percent_of_their_mean_size": 0.7}, "PBEsol against r²SCAN": {"on_each_atom's_sign": {"agree": 2, "disagree": 0, "too_close_to_tell": 1}, "on_each_pair's_order": {"agree": 3, "disagree": 0}, "mean_difference": -0.00333, "mean_absolute_difference_as_percent_of_the_mean_size": 6.5, "mean_absolute_difference_in_changes_between_atoms_as_percent_of_their_mean_size": 5.2}}, "median minutes for one hole on 32 CPUs, with each functional starting from the last one's orbitals": {"PBEsol": 8.8, "r²SCAN": 6.6, "LAK": 4.8}, "run_times": ["single points of the ground state in VASP, in PBEsol, then r²SCAN, then LAK, 2 runs (312 to 313 atoms): 1,322 to 1,490 s each on 32 vCPUs (AMD EPYC).", "single points with a core hole in VASP, in PBEsol, then r²SCAN, then LAK, 14 runs (312 to 313 atoms): 826 to 2,147 s each on 32 vCPUs (AMD EPYC, Intel Xeon)."]}